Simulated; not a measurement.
{"formula": "Cs4UO5", "space_group": "I4/m", "property": "band gap", "method": {"name": "HSE06, without phonons or spin–orbit coupling, but for the values that name the coupling", "program": "dft", "known_error": "In our three tests on gaps that end in an empty f level, HSE06 without spin–orbit coupling lay 0 to 1.1 eV above the measured optical gap."}, "notes": ["HSE06's band edges were sought on its k-mesh, at points where the ground state's bands lie at or near their edges, and where its own levels pointed to a narrower gap. So a place that symmetry doesn't fix is usually taken from those bands, and is only rough.", "The change that spin–orbit coupling makes to the gap is from HSE06 made self-consistent with it.", "Coordinates of k are in the reciprocal axes of the conventional cell."], "values": {"band_gap_eV": 3.81, "gap_type": "indirect", "valence_top_at": "near k = (0.5, 0.5, 0.44)", "conduction_bottom_at": "near k = (0.02, 0.97, 0.34)", "least_direct_gap_eV": 3.86, "least_direct_gap_at": "near k = (0.02, 0.97, 0.34)", "band_gap_with_spin_orbit_eV": 3.58, "least_direct_gap_with_spin_orbit_eV": 3.72}, "structure": {"cell": {"a": 9.639, "c": 5.095}, "sites": [["Cs", "8h", 0.1938, 0.3899, 0], ["U", "2a", 0, 0, 0], ["O", "2b", 0, 0, 0.5], ["O", "8h", 0.0716, 0.8051, 0]], "relaxed_in": "r²SCAN", "starting_structure": "a guess, made by putting other elements into another crystal's structure, and relaxing or resizing it with learned potentials"}, "ground_state": {"method": "r²SCAN", "program": "dft", "energy_above_hull_meV_per_atom": 81, "band_gap_eV": 2.3, "band_gap_with_spin_orbit_eV": 2.06, "magnetic_order": "none"}, "notes_on_the_results": {"notes": ["The remaining notes are on the crystal's structure and ground state.", "The crystal lies 81 meV per atom above another structure of this formula, one from our own calculations in space group I4/m too but with its atoms arranged differently."]}, "run_times": {"this_property": ["HSE06 single point with band energies, 2 runs (10 atoms): 45 s (24 k-points, bands at 3 k-points) and 2.0 min (45 k-points, bands at 7 k-points) on 16 vCPUs (Intel Xeon).", "HSE06+SOC single point with band energies (10 atoms, 24 k-points, bands at 3 k-points): 3.3 min on 16 vCPUs (Intel Xeon).", "Together these used 97 vCPU-minutes."]}}